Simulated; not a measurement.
{"formula": "PbCrO4", "space_group": "P2_1/c", "property": "the band gap in LAK, TASK, mTASK or HLE17, semilocal stand-ins for a hybrid", "method": {"name": "a meta-GGA made for gaps, starting from the crystal as relaxed in r²SCAN", "program": "VASP 6.6.1", "settings": {"functional": "LAK"}, "run_in": "LAK", "in_general": "Each meta-GGA is self-consistent on the ground state's structure and magnetic order, without spin–orbit coupling. Against measured gaps, our mean signed errors for s–p semiconductors and for insulators over 4.5 eV were: TASK +0.1 and −0.5 eV, mTASK +0.4 and +0.5, LAK −0.2 and −2.4, HLE17 −0.3 and −1.7, and r²SCAN −0.6 and −2.5. All were low for oxides with empty d shells, and TASK averaged −0.7 in oxides and fluorides. VASP gives the levels, and our own scripts find the band edges. Any check in GPAW calls Libxc through a wrapper of our own for LAK and HLE17, and makes some of its PAW files afresh."}, "values": {"band_gap_in_LAK_in_eV": 2.19, "excess_of_the_least_direct_gap_over_the_band_gap_in_LAK_in_eV": 0.08}, "structure": {"cell": {"a": 6.805, "b": 7.437, "c": 8.741, "beta": 127.18}, "sites": [["Pb", "4e", 0.1803, 0.1406, 0.2825], ["Cr", "4e", 0.3206, 0.6649, 0.2013], ["O", "4e", 0.1437, 0.6556, 0.6267], ["O", "4e", 0.1936, 0.509, 0.2486], ["O", "4e", 0.3472, 0.5995, 0.0333], ["O", "4e", 0.3983, 0.2113, 0.1125]], "relaxed_in": "r²SCAN", "starting_structure": "a measured one from the Crystallography Open Database"}, "notes_on_the_results": {"notes": ["Band gap in LAK, by VASP, on the structure that r²SCAN gave: 2.19 eV, indirect, from a point near k = (0.45, 0, −0.29) to the zone-boundary point k = (0.5, 0, 0). At their nearest, the two edges' k-points lie 0.30 Å⁻¹ apart. The least direct gap is 2.27 eV, at a point near k = (0.48, 0.01, −0.18). Here k is in the reciprocal axes of the conventional cell.", "Band gap in r²SCAN itself, by our DFT code in the ground state: 2.06 eV, indirect, from a point near k = (0.45, 0, −0.29) to the zone-boundary point k = (0.5, 0, 0)."]}, "run_times": {"this_calculation": ["VASP, LAK ground state and band-edge search (24 atoms, 36 k-points): 40 min on 16 vCPUs (AMD EPYC)."]}}